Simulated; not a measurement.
{"formula": "Tb3WO6(BO3)", "space_group": "P6_3", "property": "point defect", "of": {"defect": "Tb on W's site"}, "method": {"name": "r²SCAN supercell at one k-point, searched from several starting structures in PBEsol, relaxed in VASP, given its energies by single points in our DFT code, corrected for its size, and set against HSE06's band edges, with the 4f electrons of Tb held in the core, as many as Tb³⁺ has", "program": "VASP 6.6.1 for the supercells' structures, with our DFT code for their energies, our DFT code for the band edges and the permittivity, and pydefect 0.10.1 for the correction", "known_error": "This sort of defect wasn't checked systematically, but donors' levels deeper than 0.1 eV were 0.4 eV from measured ones on average, and anion vacancies' 0.6 eV; any level at which the 4f shell of Tb gains or loses an electron is missing, and so is any charge that needs one, and localised holes were up to 0.8 eV too deep; formation energies were 0.5 eV off for Schottky and Frenkel pairs, nearly all in halides, and a like calculation of neutral oxygen vacancies was 0.8 eV off. All those tests but the oxygen vacancies' had VASP's energies for the supercells, and not our DFT code's. The cells weren't relaxed again in our DFT code, which would usually change the energies only slightly. A capture's relaxation and emission peak are more sensitive to that."}, "notes": ["Charges from +3 to −3 were calculated, in a supercell of 84 atoms whose images lie 10.0 Å apart. There, at one mean-value k-point, away from Γ, VASP relaxed 29 defect structures with PBEsol, and then, with r²SCAN, the best at each charge that the defect held. A relaxation stops, often at its first step in the second functional, once it is predicted to gain under 4 meV more in the first or 8 meV in the second, and that gain is counted. One that runs out of steps may have up to 50 meV left. The size correction (after Kumagai and Oba) uses a static permittivity of 14.2 to 15.8 by axis.", "A real Tb ion may take a hole itself, and turn tetravalent, so a state or level that has holes on other atoms may not be real.", "The remaining notes are on the crystal's structure and ground state.", "Tb is calculated as trivalent, with its 4f electrons held in the core, so their moment and levels are left out. Its PAW file is pslibrary's, regenerated with an added f projector that was set by agreement with VASP.", "Tb's filled 4f level can really lie above the anions' bands, and narrow the gap greatly.", "The gap in r²SCAN is usually too narrow, unless a real 4f level lies inside it.", "The ground state's values with spin–orbit coupling are our DFT code's without it, plus the changes that VASP finds in r²SCAN, since our DFT code can't add it with our PAW files that hold 4f electrons in the core."], "caution": "Some of these results are doubtful; see the notes after them.", "structure": {"cell": {"a": 8.478, "c": 5.363}, "sites": [["Tb", "6c", 0.0833, 0.358, 0], ["W", "2b", "1/3", "2/3", 0.458], ["B", "2a", 0, 0, 0.3368], ["O", "6c", 0.0523, 0.181, 0.3462], ["O", "6c", 0.1337, 0.619, 0.2245], ["O", "6c", 0.1977, 0.7315, 0.6653]], "relaxed_in": "r²SCAN", "starting_structure": "a calculated one from the Materials Project"}, "values": {"host_band_gap_eV": 4.86, "stable_charges": null, "transition_levels": [{"charges": "+1/0", "above_valence_band_eV": null, "below_conduction_band_eV": null}, {"charges": "0/-1", "above_valence_band_eV": 1.59, "below_conduction_band_eV": 3.27}, {"charges": "-1/-2", "above_valence_band_eV": null, "below_conduction_band_eV": null}, {"charges": "-2/-3", "above_valence_band_eV": 2.01, "below_conduction_band_eV": 2.85, "kind": "hole localised at the defect"}], "formation_energy_with_fermi_level_at_valence_band_top_eV": {"+1": null, "0": 5.73, "-1": 7.32, "-2": 9.03, "-3": 11.05}, "formation_energy_with_fermi_level_in_mid_gap_eV": 3.75, "growth_for_these_energies": {"favours_the_defect": "most", "chemical_potentials_from_elements_at_0_K_eV": {"Tb": -8.1, "W": -7.2}, "in_equilibrium_with": ["O₂ gas at 1000 K and 1 bar", "solid Tb₂WO₆ from the Materials Project", "solid Tb₆WO₁₂ (structure by analogy)"]}, "opposite_growth": {"chemical_potentials_from_elements_at_0_K_eV": {"Tb": -5.54, "W": 0.0}, "in_equilibrium_with": ["solid Tb₂WO₆ from the Materials Project", "solid WO₂ from the Materials Project"], "adds_to_formation_energy_eV": 4.64}, "unpaired_electrons_outside_4f_shells": {"+1": 0, "0": 1, "-1": 0, "-2": 1, "-3": 0}, "capture_of_a_carrier": {"charge_before": -2, "captures": "electron", "zero_phonon_line_eV": 2.85, "relaxation_energy_eV": 1.17, "mean_phonon_energy_meV": 47, "huang_rhys_factor": 24.7, "classical_barrier_to_nonradiative_capture_eV": 0.6, "emission_peak_if_radiative_eV": 1.68, "emission_width_at_300_K_eV": 0.65}}, "ground_state": {"method": "r²SCAN", "program": "our DFT code", "energy_above_hull_meV_per_atom": 3, "magnetic_order_without_4f_moments": "none"}, "notes_on_the_results": {"notes": ["Aligned by the mean electrostatic potential, HSE06's valence-band top lies 0.74 eV below r²SCAN's, and its conduction-band bottom 0.40 eV above r²SCAN's, whose gap is 3.72 eV with the supercell's settings. These values leave out spin–orbit coupling, which narrows the ground state's gap by 0.06 eV. The 4f electrons of Tb are held in the core, so any band edge, level or trapping that they would bring is left out. Unless it is said below, a deep level stays put while those edges move, so its depth changes by that edge's shift.", "The formation energies and levels are from single points in our DFT code with r²SCAN, at the same k-point, on the structures that VASP relaxed: the perfect cell's and the defect's at charges of +3, +2, +1, 0, −1, −2 and −3, and also as the trapped hole distorts it. The elements' energies are our DFT code's too, as the chemical potentials are. The structures, the spins, the orbitals that decide which states count and the relaxation that follows a capture are VASP's. So are r²SCAN's own gap and band edges above, and the energy by which the perfect crystal traps a carrier, which therefore compares only roughly with the energies here. Our DFT code holds the 4f electrons of Tb in the core too, with an f projector that was set by agreement with VASP.", "The level (−1/−2) isn't settled, since if the localised hole comes out too deep, it comes out too near the valence band. The crossing (−1/−3) doesn't depend on that, and lies 1.86 eV above the valence-band top. At the level (−2/−3) the hole is localised on a single O (one with 4 Tb neighbours). Its energy is taken from the orbital that it empties, in the distorted cell with that orbital filled, since r²SCAN would spread it out, and moves with the valence-band top from r²SCAN to HSE06.", "At a charge of −3, it has 6 O at 2.18 to 2.25 Å, where W had 6 O at 1.87 to 1.98 Å. At a charge of −1, it has 6 O at 2.14 to 2.27 Å, where W had 6 O at 1.87 to 1.98 Å, and lies 0.3 Å off the site, and one O atom has moved 0.9 Å off its site, and two O have formed a bond of 1.48 Å. At a charge of 0, with one unpaired electron and 73% of the atoms' spin on two O, it has 6 O at 2.11 to 2.29 Å, where W had 6 O at 1.87 to 1.98 Å, and lies 0.3 Å off the site, and one O atom has moved 1.3 Å off its site, and two O have formed a bond of 1.44 Å. At a charge of +2, with one unpaired electron and 55% of the atoms' spin on one O, it has 6 O at 2.14 to 2.44 Å, where W had 6 O at 1.87 to 1.98 Å, and 2 O atoms have moved 1.3 to 1.5 Å off their sites, and two O have formed a bond of 1.49 Å. At a charge of +3, it has 6 O at 2.14 to 2.38 Å, where W had 6 O at 1.87 to 1.98 Å, and 3 O atoms have moved 1.2 to 1.3 Å off their sites, and two O have formed a bond of 1.51 Å. At a charge of −2 the defect has the localised hole. 53% of its orbital is on one O, with 18% on another O nearby. The first O's 4 bonds to Tb, of 2.17 to 2.65 Å, lengthen by between 0.01 and 0.18 Å.", "At a charge of +1 it or the atoms near it can rearrange, but the best such structure that was found misses being stable by 0.13 eV where it comes nearest: it has 6 O at 2.08 to 2.33 Å, where W had 6 O at 1.87 to 1.98 Å, and lies 0.4 Å off the site, and one O atom has moved 1.6 Å off its site, and two O have formed a bond of 1.45 Å.", "The competing phases have Tb only as trivalent, so a real phase with another valence could raise the defect's least cost. These energies put the crystal 3 meV per atom above its competing phases of other formulas, which is within the functional's error, so it is taken as level with them, which narrows the chemical potentials' range or fixes them.", "At a charge of −2 the defect can capture an electron from the conduction-band bottom, which frees 2.85 eV. The atoms then move, by 4.0 amu^½ Å in mass-weighted distance, and give 1.17 eV to phonons, so the emission peaks at 1.68 eV. Of that relaxation, 0.31 eV is the correction for the cell's size, mostly for the ions' polarisation beyond it. The motion and its forces are only those within the cell. By the forces that set off that motion, the phonons' mean energy is 47 meV, and so the Huang–Rhys factor is 25. That makes the band 0.56 eV wide at half its height in the cold, and 0.65 eV at 300 K. The two states' parabolas cross 0.60 eV up, which is the classical barrier to capture without light. Any error in HSE06's gap passes into these energies. Stiff modes rule the phonons' mean energy, so the Huang–Rhys factor is a lower bound. This isn't the light of a transition within Tb's own d or f shells, which wasn't calculated. The electron is taken from its band's edge, though by this method it first traps itself in this crystal, by 0.55 eV, which would lower the zero-phonon line by as much. In our tests in GaN, this method's emission peaks were 0.15 to 0.9 eV too low.", "At a charge of +2, but for the move of the valence-band top to HSE06's, holes are bound hardly more deeply than in the perfect crystal, if at all, and may lie on the host. So that charge isn't counted. The closed shell at a charge of +1 came out unstable beside a stable open one, from whose structure it wasn't started. So a lower form or spin of it may have been missed, and its energy and levels aren't settled. By this method a hole also traps itself in the perfect crystal, by 0.75 eV, so no more than the rest of its depth binds it to the defect. Whether a charge more positive than +1 is stable isn't known, since that turns on an energy that this method can't give.", "These numbers aren't settled, and are only for information. The charges that came out stable are +3, +2, 0, −1, −2 and −3. With the Fermi level at the valence-band top, the formation energy came out at 1.79 eV at a charge of +3, 2.90 eV at +2 and 4.44 eV at +1. Counted from the valence-band top, the runs put the level (+3/+2) at 1.10 eV, the level (+2/0) at 1.42 eV and the level (−1/−2) at 1.71 eV.", "O₂ is taken as no richer than at 1000 K and 1 bar, and all else is at 0 K. With the Fermi level less than 1.18 eV below the conduction-band bottom its energy is below zero, so it would form until it had pushed the Fermi level back.", "The charges −1 and −2 are stable by 0.15 eV at most, which is within this method's error, so they may not all be stable. This Tb has no valence electron left to give once the defect's charge is −3, so at −1 and +3 the further holes are on the host's atoms. Only the nearest neighbours are listed, so longer bonds may be left out. In such a compound of W, HSE06's gap may be too wide as well as too narrow, and the levels' depths err with it. The edges' error also passes into the formation energies of charged states, and of those with a shallow or localised carrier."]}, "run_times": {"this_property": ["Our DFT code, r²SCAN single point (28 atoms, 45 k-points): 21 s on 4 vCPUs (AMD EPYC).", "Our DFT code, HSE06 single point with band energies (28 atoms, 36 k-points, bands at 2 k-points): 3.3 min on 16 vCPUs (Intel Xeon).", "Our DFT code, r²SCAN single point with band energies (28 atoms, 96 k-points, bands at 4 k-points): 22 s on 4 vCPUs (Intel Xeon).", "Our DFT code, r²SCAN DFPT Γ-point phonons, permittivity and Born charges with their ground state (28 atoms, 45 k-points): 39 min on 4 vCPUs (AMD EPYC 9R45).", "pydefect, finite-size charge corrections, 44 runs: 2 to 6 s each on 4 vCPUs, summing to 2.2 min.", "Our DFT code, r²SCAN single point, 9 runs (84 atoms, 1 k-point): from 8 s to 18 s (spin-polarised, charged cell) on 16 vCPUs (Intel Xeon), summing to 1.8 min.", "Our DFT code, r²SCAN single point with band energies (28 atoms, 96 k-points, bands at 13 k-points): 14 s on 16 vCPUs (Intel Xeon).", "Its runs, timed or not, include those on the perfect crystal, and any on an element, but not those behind its hull of competing phases."]}}